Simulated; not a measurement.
{"formula": "Sc2Ga2Al", "space_group": "Fdd2", "property": "relaxed structure and formation energy", "method": {"name": "r²SCAN", "program": "dft", "known_error": "On alloys and other crystals with few anions or none in our tests, it missed measured formation enthalpies by 0.05 eV per atom and volumes by 1.5% on average. Its competing phases and elements may have used one too. Put on one zero, their energies agreed within 0.13 meV per atom in nine of ten, but about one magnetic run in fifty ended in another state."}, "notes": ["A learned potential took the relaxation's first steps, and DFT finished it. No distortion of lower symmetry was looked for, except any that an order of spins or orbitals brings, so the crystal may be unstable against one.", "The hull is built from a list of measured and predicted phases of these elements, in the same method. Most of those were relaxed by a learned potential and then loosely by DFT, which in a few left the potential's cell as it was.", "In our tests the cohesive energies of 22 transition metals missed by 0.4 eV per atom on average, and a compound carries its elements' errors in proportion.", "The states at the Fermi level are averaged over about 0.1 eV.", "The formation energy is relative to hcp Sc (ferromagnetic in r²SCAN, unlike the real metal; the moments lower that metal by about 40 meV per Sc atom), α-Ga and fcc Al."], "values": {"formation_energy_eV_per_atom": -0.606, "energy_above_hull_meV_per_atom": 57, "cohesive_energy_eV_per_atom": 4.07, "band_gap_eV": 0.0, "states_at_fermi_level_per_eV_per_atom": 0.67, "unenhanced_sommerfeld_coefficient_mJ_per_K2_per_mol_of_atoms": 1.59, "density_g_per_cm3": 4.58, "volume_Å3_per_atom": 18.58, "magnetic_order": "none", "dimensions_of_bonding": 3, "is_polar": true, "nearest_neighbours_Å": {"Ga–Al": 2.57, "Sc–Ga": 2.84}, "neighbours": {"Sc": "6 Ga at 2.84 to 3.01 Å, 3 Al (1 at 2.96, 1 at 3.06 and 1 at 3.21 Å) and 5 Sc (2 at 3.42, 2 at 3.45 and 1 at 3.66 Å) [1 more Al at 3.63 Å]", "Ga": "2 Al at 2.57 and 2.60 Å, 2 Ga at 2.76 Å and 6 Sc at 2.84 to 3.01 Å", "Al": "4 Ga (2 at 2.57 and 2 at 2.60 Å) and 6 Sc (2 at 2.96, 2 at 3.06 and 2 at 3.21 Å)"}, "lowest_mixture_of_other_formulas": [{"formula": "Sc4Ga5Al", "space_group": "P4/m", "share_of_atoms": 0.667, "formation_energy_eV_per_atom": -0.66, "structure_is_by_analogy": true}, {"formula": "ScAl2", "space_group": "Fd-3m", "share_of_atoms": 0.2, "formation_energy_eV_per_atom": -0.53, "structure_is_from": "the Materials Project"}, {"formula": "ScGa", "space_group": "Cmcm", "share_of_atoms": 0.133, "formation_energy_eV_per_atom": -0.683, "structure_is_from": "the Materials Project"}], "energy_above_that_mixture_meV_per_atom": 31}, "structure": {"cell": {"a": 9.562, "b": 14.212, "c": 5.468}, "sites": [["Sc", "16b", 0.0745, 0.1983, 0], ["Ga", "16b", 0.0685, 0.1206, 0.5125], ["Al", "8a", 0, 0, 0.1759]], "relaxed_in": "r²SCAN", "before_relaxation": {"source": "a calculated one, made by putting other elements into a structure from the Materials Project or the Crystallography Open Database and relaxing it with the learned potential PET-OMat", "space_group": "Fdd2", "cell": {"a": 9.627, "b": 14.142, "c": 5.542}, "sites": [["Sc", "16b", 0.0718, 0.197, 0], ["Ga", "16b", 0.0689, 0.1185, 0.5145], ["Al", "8a", 0, 0, 0.1637]]}}, "notes_on_the_results": {"notes": ["The crystal lies 57 meV per atom above another structure of this formula, one from Alexandria in space group P4/mbm. That structure has a formation energy of −0.663 eV per atom and 18.6 Å³ per atom, and is listed with 10 atoms in its primitive cell. On its own mesh of k-points, that structure's gap is zero in r²SCAN.", "No lower state came from starting with parallel or opposed spins."]}, "run_times": {"relaxation_and_ground_state": ["The learned potential PET-MAD, first guess at the structure, which DFT may not use (10 atoms): 19 s on 4 vCPUs (Intel Xeon).", "r²SCAN single point, 6 runs (10 atoms): from 18 s (192 k-points, light settings) to 42 s (75 k-points, spin-polarised) on 4 vCPUs (AMD EPYC), summing to 3.4 min.", "r²SCAN single point, 5 runs (spin-polarised, light settings): from 16 s (10 atoms, 192 k-points) to 22 s (20 atoms, 96 k-points) on 16 vCPUs (AMD EPYC), summing to 93 s.", "r²SCAN relaxation (10 atoms, 240 k-points, 5 steps): 14 s on 16 vCPUs (AMD EPYC).", "r²SCAN single point with band energies (10 atoms, 240 k-points, bands at 195 k-points): 17 s on 16 vCPUs (AMD EPYC).", "Together these used 48 vCPU-minutes."]}}